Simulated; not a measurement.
{"formula": "La3CuAu2", "space_group": "Cmmm", "property": "optical response and colour of a metal", "method": {"name": "r²SCAN", "program": "dft", "known_error": "In our tests on 21 metals, its reflectance near 633 nm missed the measured one by 4 percentage points in the median, but by 19 to 28 in copper, TiN and AuAl₂, and in an earlier test by 38 in VN."}, "notes": ["The spectrum is that of independent particles, without local fields or spin–orbit coupling. The free electrons' damping isn't calculated, but taken as 0.1 eV. The transitions between bands are smeared by 0.1 eV, and their lifetimes, which would smooth peaks and dips, are left out.", "A reflectance is a flat surface's at normal incidence, and the colour is that of its mirror reflection in daylight. They and ε are means over polarisations. The film is free-standing and has that mean ε, and the sunlight is AM1.5G. The sphere is far smaller than the wavelength, and a value for a range is a mean over photon energy. The dip is the lowest clear local minimum from 390 to 750 nm, and its place is only rough.", "r²SCAN puts the filled d bands of Au too high, so any transitions from them begin too low, in a true metal by some tenths of an eV. r²SCAN misplaces the f levels of La, so the transitions from or to them are unreliable.", "The lowest plasmon is taken as the first energy at which ε₁ rises through zero with an ε₂ under 2, or under 5 if that zero is sharp. The strongest peak of energy loss can lie far higher. Over 8 eV ε₁ often grazes zero, so the plasmon can be many eV wide, and another zero could have counted. Its energy hasn't been tested against measurement."], "structure": {"cell": {"a": 5.285, "b": 15.81, "c": 3.749}, "sites": [["La", "2a", 0, 0, 0], ["La", "4i", 0, 0.3366, 0], ["Cu", "2c", 0.5, 0, 0.5], ["Au", "4j", 0, 0.1653, 0.5]], "relaxed_in": "r²SCAN", "starting_structure": "a calculated one from the Alexandria database"}, "values": {"unscreened_plasma_energy_of_free_electrons_eV": 4.96, "least_unscreened_plasma_energy_over_polarisations_eV": 4.76, "polarisation_of_plasmon_and_onset": "none, as they are those of the mean ε", "lowest_plasmon_eV": 11.09, "interband_onset_eV": null, "reflectance_percent": {"450 nm": 44, "550 nm": 66, "633 nm": 55, "650 nm": 55}, "permittivity_at_633_nm": {"ε1": -3.1, "ε2": 17}, "dip_in_reflectance": {"wavelength_nm": 740, "reflectance_percent": 53}, "interband_ε2": {"0.5 eV": 39, "0.75 eV": 28, "1 eV": 22, "1.25 eV": 17, "1.5 eV": 13, "2 eV": 17, "3 eV": 6.5, "5 eV": 12}, "plasmonic_quality_−ε1/ε2_at_633_nm": 0.18, "colour_CIELAB": {"L*": 83, "a*": -12, "b*": 16, "C*": 20}, "sunlight_absorbed_by_an_opaque_piece_percent": 39, "daylight_through_a_10_nm_film_percent": 31, "width_of_hyperbolic_range_eV": 0.0, "absorption_of_a_small_sphere_in_water_um2_per_um3": {"400 to 700 nm": 28, "700 to 1350 nm": 7.5}, "mean_interband_ε2_from_800_to_2500_nm": 23}, "ground_state": {"method": "r²SCAN", "program": "dft", "energy_above_hull_meV_per_atom": 66, "magnetic_order": "none"}, "notes_on_the_results": {"notes": ["The free electrons' plasma energy is 4.96 eV (5.1 along a, 4.8 along b and 5.0 along c). The mean ε₁ first rises through zero at 3.31 eV, but with an ε₂ of 6.0 that is too damped to count as a plasmon. The lowest zero that is sharp, or has little loss, is the plasmon at 11.09 eV.", "Up to 8 eV, the mean ε₂ of the transitions between bands has local peaks of 17 at 2.0 eV and 12 at 5.0 eV. It is already over 1 at 0.3 eV, the lowest energy that is looked at, so no onset is given. A clear window, in which it stays under 1 just above the plasmon, is looked for only where the plasmon lies under 5 eV.", "Between 0.5 and 5 eV, a small sphere of it in water absorbs with its most prominent peak at 3.12 eV, where its cross-section for each volume is 47 μm² per μm³ and ε is −0.95 + 5.6i for the polarisation that absorbs most. The sphere's plasmon needs ε₁ near −3.5 and a small ε₂.", "From 3.25 eV to 3.45 eV, ε₁ is negative for one polarisation and positive for another. But to count as hyperbolic it has to be larger in size than ε₂ in both, and no such range is 0.05 eV wide. Within that stretch it comes nearest at 3.29 eV, where ε is −0.26 + 5.8i along a, −0.11 + 6.5i along b and 0.25 + 5.5i along c."]}, "run_times": {"this_property": ["r²SCAN single point with independent-particle optics (6 atoms, 384 k-points, 192-point k-mesh for the optics, 128 bands, k·p interpolation between the k-points): 66 s on 4 vCPUs (AMD EPYC)."]}}